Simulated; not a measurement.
{"formula": "LaAu2GaAl", "space_group": "I-4m2", "property": "electric field gradients and quadrupole couplings", "method": {"name": "r²SCAN", "program": "dft", "known_error": "These runs use's own PAW data, which differ from the ground state's."}, "notes": ["The gradients are for atoms at rest. Vzz is the tensor's principal value of largest size. A coupling is the size of eQVzz/h, for the isotope's tabulated quadrupole moment Q (Stone, IAEA, INDC(NDS)-0833, 2021).", "Spin–orbit coupling is left out, which can move the gradients at and beside Au. In our tests it moved some heavy elements' by next to nothing, and Bi's in Bi₂Se₃ by over half."], "caution": "Some of these results are doubtful; see the notes after them.", "values": {"sites": {"La": {"Vzz_1e21_V_per_m2": 10.1, "asymmetry": 0.0, "isotope": "139La", "quadrupole_coupling_size_MHz": 50.2, "highest_NQR_line_MHz": 10.8}, "Au": {"Vzz_1e21_V_per_m2": -1.31, "asymmetry": 0.99, "isotope": "197Au", "quadrupole_coupling_size_MHz": 17.3, "highest_NQR_line_MHz": 9.98}, "Ga": {"Vzz_1e21_V_per_m2": -2.88, "asymmetry": 0.0, "isotope": "69Ga", "quadrupole_coupling_size_MHz": 11.9, "highest_NQR_line_MHz": 5.94}, "Al": {"Vzz_1e21_V_per_m2": -1.49, "asymmetry": 0.0, "isotope": "27Al", "quadrupole_coupling_size_MHz": 5.28, "highest_NQR_line_MHz": 1.58}}}, "structure": {"cell": {"a": 4.347, "c": 11.135}, "sites": [["La", "2a", 0, 0, 0], ["Au", "4e", 0, 0, 0.3758], ["Ga", "2c", 0, 0.5, 0.25], ["Al", "2d", 0, 0.5, 0.75]], "relaxed_in": "r²SCAN", "starting_structure": "a calculated one from the Alexandria database"}, "ground_state": {"method": "r²SCAN", "program": "dft", "energy_above_hull_meV_per_atom": 32, "magnetic_order": "none"}, "notes_on_the_results": {"notes": ["At Au, a coarser mesh of k-points changes the gradient by 14%.", "By Löwdin's projections in the DFT code, Au's d orbitals hold 9.55 electrons, and dxy + dx²−y² − (dxz + dyz)/2 − dz² is +0.02, with z along the axis of Vzz. These counts move charge from anions to cations, so they compare only between sites with like neighbours, and to about 0.03 electron. A positive imbalance makes Vzz more positive, but uneven p orbitals, which aren't counted, often outweigh it.", "The gradient at Au is less sure than the known error says. Those of linear gold(I) were 11 to 38% too small, and those of square-planar gold(III) up to 1.9 mm/s off, most of all where the measured one is near zero.", "At La, Ga and Al, a coarser mesh of k-points may change the gradient by up to a quarter, or by 0.04 × 10²¹ V/m² where it is small.", "Where the asymmetry is near 1, Vzz's sign and axis say little.", "The remaining notes are on the crystal's structure and ground state.", "The crystal lies 32 meV per atom above another structure of this formula, one from OQMD in space group P4/nmm."]}, "run_times": {"this_property": ["r²SCAN single point with electric field gradients (5 atoms, 4,000 k-points): 54 s on 4 vCPUs (Intel Xeon).", "r²SCAN single point with electric field gradients on a coarser k-mesh as a check (5 atoms, 1,944 k-points): 28 s on 4 vCPUs (Intel Xeon).", "r²SCAN single point (5 atoms, 864 k-points): 29 s on 4 vCPUs (Intel Xeon).", "Together these used 7.4 vCPU-minutes."]}}